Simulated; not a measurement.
{"formula": "Zr3SiO", "space_group": "Cmcm", "property": "relaxed structure and formation energy", "method": {"name": "r²SCAN", "program": "dft", "known_error": "On compounds other than oxides and halides in our tests, it missed measured formation enthalpies by 0.06 eV per atom and volumes by 1.6% on average. Its competing phases and elements may have used one too. Put on one zero, their energies agreed within 0.13 meV per atom in nine of ten, but about one magnetic run in fifty ended in another state."}, "notes": ["A learned potential took the relaxation's first steps, and DFT finished it. No distortion of lower symmetry was looked for, except any that an order of spins or orbitals brings, so the crystal may be unstable against one.", "The hull is built from a list of measured and predicted phases of these elements, in the same method. Most of those were relaxed by a learned potential and then loosely by DFT, which in a few left the potential's cell as it was.", "In our tests the cohesive energies of 22 transition metals missed by 0.4 eV per atom on average, and a compound carries its elements' errors in proportion.", "The states at the Fermi level are averaged over about 0.1 eV.", "A label such as Zr1 counts that element's sites, in the structure's order.", "The formation energy is relative to ω-Zr (lower in r²SCAN than its usual form), diamond Si and O₂ molecules.", "Our list of phases has no other structure of this formula, so none was compared."], "values": {"formation_energy_eV_per_atom": -1.641, "energy_above_hull_meV_per_atom": 18, "cohesive_energy_eV_per_atom": 6.56, "band_gap_eV": 0.0, "states_at_fermi_level_per_eV_per_atom": 0.32, "unenhanced_sommerfeld_coefficient_mJ_per_K2_per_mol_of_atoms": 0.76, "density_g_per_cm3": 6.4, "volume_Å3_per_atom": 16.5, "magnetic_order": "none", "dimensions_of_bonding": 3, "is_polar": false, "nearest_neighbours_Å": {"Zr–O": 2.22, "Zr–Si": 2.7}, "neighbours": {"Zr1": "2 O at 2.22 Å (146° apart), 2 Si at 2.70 Å and 10 Zr (4 at 3.25, 4 at 3.26 and 2 at 3.51 Å) [1 more Si at 3.49 Å]", "Zr2": "2 O at 2.37 Å (95° apart), 3 Si (2 at 2.74 and 1 at 2.84 Å) and 10 Zr at 3.17 to 3.51 Å", "Si": "8 Zr (2 at 2.70, 4 at 2.74 and 2 at 2.84 Å)", "O": "6 Zr (2 at 2.22 and 4 at 2.37 Å) [OZr₆ octahedron, angles 85 to 95°]"}, "shortest_distances_of_other_pairs_Å": {"Si–Si": 3.51}, "lowest_mixture_of_other_formulas": [{"formula": "Zr2Si", "space_group": "I4/mcm", "share_of_atoms": 0.6, "formation_energy_eV_per_atom": -0.827, "structure_is_from": "the Materials Project"}, {"formula": "ZrO", "space_group": "P-62m", "share_of_atoms": 0.4, "formation_energy_eV_per_atom": -2.905, "structure_is_by_analogy": true}], "energy_above_that_mixture_meV_per_atom": 18}, "structure": {"cell": {"a": 3.508, "b": 11.071, "c": 8.498}, "sites": [["Zr", "4c", 0, 0.0593, 0.25], ["Zr", "8f", 0, 0.3618, 0.055], ["Si", "4c", 0, 0.7441, 0.25], ["O", "4a", 0, 0, 0]], "relaxed_in": "r²SCAN", "before_relaxation": {"source": "a calculated one from the Open Quantum Materials Database", "space_group": "Cmcm", "cell": {"a": 3.511, "b": 11.074, "c": 8.546}, "sites": [["Zr", "4c", 0, 0.0587, 0.25], ["Zr", "8f", 0, 0.3619, 0.0554], ["Si", "4c", 0, 0.7443, 0.25], ["O", "4a", 0, 0, 0]]}}, "notes_on_the_results": {"notes": ["The relaxed crystal is itself among the listed phases, one from OQMD.", "No lower state came from starting with parallel spins."]}, "run_times": {"relaxation_and_ground_state": ["The learned potential PET-MAD, first guess at the structure, which DFT may not use (10 atoms): 21 s on 4 vCPUs (AMD EPYC).", "r²SCAN single point, 5 runs (10 atoms): from 10 s (240 k-points, light settings) to 21 s (576 k-points) on 4 vCPUs (AMD EPYC), summing to 77 s.", "r²SCAN relaxation, 2 runs (10 atoms): 10 s (288 k-points, 5 steps) and 15 s (576 k-points, 4 steps) on 16 vCPUs (AMD EPYC).", "r²SCAN single point with band energies (10 atoms, 288 k-points, bands at 238 k-points): 12 s on 16 vCPUs (AMD EPYC).", "Together these used 16 vCPU-minutes."]}}